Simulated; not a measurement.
{"formula": "BaRh6As4", "space_group": "P-6m2", "property": "Bader charges", "method": {"name": "r²SCAN, with Bader's analysis of the density", "program": "our DFT code", "known_error": "In our tests on over 100 crystals, our DFT code's and VASP's mean charges of an element differed by 0.01 e in the median, and by about 0.3 e at most, in perchlorates, where our DFT code's match a calculation with all the electrons."}, "notes": ["Sites are numbered by element in the order of the structure's list, and are given only where an element's atoms differ by 0.05 e or more.", "A Bader charge is not an oxidation state: in a salt it's usually smaller, and in an alloy it also counts how the atoms share the space.", "Our own script averages the atoms' charges, and gives any maximum of the density on a bond between two like atoms of a non-metal or metalloid to those atoms.", "Electrons between the atoms, as in an electride, count as an atom's unless the density has a maximum there."], "structure": {"cell": {"a": 7.28, "c": 3.895}, "sites": [["Ba", "1a", 0, 0, 0], ["Rh", "3j", 0.5346, 0.4654, 0], ["Rh", "3k", 0.2042, 0.7958, 0.5], ["As", "1c", "1/3", "2/3", 0], ["As", "3k", 0.8054, 0.1946, 0.5]], "relaxed_in": "r²SCAN", "starting_structure": "a calculated one from the Open Quantum Materials Database"}, "values": {"mean_charges_e": {"Ba": 1.19, "Rh": -0.16, "As": -0.06}, "charges_of_unlike_sites_e": {"Rh1": -0.1, "Rh2": -0.22, "As1": 0.12, "As2": -0.11}, "mean_basin_volumes_Å3": {"Ba": 21.0, "Rh": 16.1, "As": 15.4}}, "ground_state": {"method": "r²SCAN", "program": "our DFT code", "energy_above_hull_meV_per_atom": 98, "magnetic_order": "none"}, "run_times": {"this_property": ["Our DFT code, r²SCAN single point with Bader charges (11 atoms, 637 k-points): 95 s on 4 vCPUs (Intel Xeon)."]}}